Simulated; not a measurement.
{"formula": "Sr2CuS3", "space_group": "Immm", "property": "orbital make-up of the electronic states", "method": {"name": "r²SCAN, with Löwdin's projections of the states", "program": "our DFT code", "known_error": "In our tests on 61 crystals, our DFT code and VASP agreed within 0.05 eV on a centre and 1 point on a share nine times in ten, but another choice of orbitals often changes a share by 10 to 60% of itself, and typically moves a centre by 0.1 eV, or by 0.3 for an early metal's d and 0.7 for a metal's p."}, "notes": ["Our DFT code projects the states on free atoms' orbitals, made orthogonal by Löwdin's method, and our own script averages over energy, so counts and shares are approximate.", "A shell's centre is the mean energy of the middle 80% of its filled states, over all its element's atoms, and its marks are the means around their 10% and 90% points. Its count includes its share of the bonds, so a formally empty shell has one too.", "Energies are from the Fermi level, and states are counted down to −12 eV, or −17 for S 3p. A shell may have gaps between its marks, so its centre is a mean and needn't be a level. Weight in a distant band can pull a mark far out, and the centre too.", "Densities of states are of both spins, and are converged to about 5%, except beside narrow peaks and in dips. Those at the Fermi level are averaged over about 0.1 eV, so beside a steep edge they take in its tail.", "The rest of the states lies in shells that aren't named, such as most elements' outer s, or in no orbital, as between the atoms. Most metals' empty p shells aren't projected on, so their neighbours' counts and shares take in part of that weight.", "The empty d shell of Sr is projected on for the shares, and not for the counts.", "The d shell of Sr is wide enough to take in part of the neighbours' states, so its weight at the Fermi level can be too high."], "structure": {"cell": {"a": 4.067, "b": 4.665, "c": 14.943}, "sites": [["Sr", "4i", 0, 0, 0.354], ["Cu", "2a", 0, 0, 0], ["S", "2d", 0.5, 0, 0.5], ["S", "4i", 0, 0, 0.154]], "relaxed_in": "r²SCAN", "starting_structure": "a calculated one from the Open Quantum Materials Database"}, "values": {"filled_shells": {"Cu 3d": {"electrons_per_atom": 9.5, "centre_eV": -3.02, "lower_mark_eV": -4.3, "upper_mark_eV": -1.7}, "S 3p": {"electrons_per_atom": 5.2, "centre_eV": -2.61, "lower_mark_eV": -4.6, "upper_mark_eV": -1.1}}, "states_at_the_fermi_level_per_eV_per_atom": 0.11, "mean_states_per_eV_per_atom_in_ranges_from_the_fermi_level": {"−1.5 to 0 eV": 0.47, "−0.3 to 0 eV": 0.11, "0 to 0.3 eV": 0.12, "0 to 1.5 eV": 0.11}, "shares_at_the_fermi_level_percent": {"S 3p": 58, "Cu 3d": 29, "Sr 4d": 5, "the rest": 8}, "states_at_the_fermi_level_per_eV_per_atom_of_its_element": {"Sr 4d": 0.016, "Cu 3d": 0.2, "S 3p": 0.13}}, "ground_state": {"method": "r²SCAN", "program": "our DFT code", "energy_above_hull_meV_per_atom": 83, "magnetic_order": "none"}, "notes_on_the_results": {"notes": ["Within 1.5 eV of the Fermi level the density of states, per eV and atom and averaged over about 0.1 eV, is highest (0.91) at −1.20 eV. Unaveraged, it is under 0.002, as in a gap or a very light band, from about +0.93 to +1.38 eV."]}, "run_times": {"this_property": ["Our DFT code, r²SCAN single point with density of states, 2 runs (6 atoms, 9×9×9 k-mesh, 17×17×17 k-mesh for the density of states): 13 to 32 s each on 16 vCPUs.", "Of these, the runs added for the analysis of the shells (methods run: r²SCAN) used 3.5 vCPU-minutes.", "Of these, the runs added for the analysis of the Fermi level (methods run: r²SCAN) used 8.5 vCPU-minutes.", "A calculation may also rest on runs that weren't added for it."]}}